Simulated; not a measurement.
{"property": "how strain changes a hop's barrier", "host": "zinc-blende InP", "formula": "InP", "defect": "an interstitial N", "symbol": "N_i", "method": "Plane-wave PAW DFT, in a supercell of 256 sites with one k-point away from Γ, Gaussian smearing of 0.01 eV and no symmetry, at 0 K and without vibrations, dispersion or spin–orbit coupling. The starts are the lowest form and the highest saddle of the lowest path for long-range travel that a search with elastic bands had found in r²SCAN, without strain and with an older build. r²SCAN relaxed the atoms to 0.005 eV/Å without strain, and to 0.01 at each strain of the series. The saddle, to twice those forces, came from a minimum-mode search that tested its curvature and order once but not its ends, and was mostly followed by relaxations across that mode and our own Newton steps along it. HSE06 and PBEsol each moved the atoms again, without strain. Each method has its own lattice and elastic constants, and its cutoff's middle is 570 eV in r²SCAN, 510 eV in HSE06 and 510 eV in PBEsol. Each relaxed cell was searched for lower electronic states, with an open shell's net spin held. A strained one starts from the unstrained structure and magnetic order, so another form may come lower under strain. Dipoles come from the stress less the perfect supercell's, averaged over the defect's own symmetry. Charged formation energies have Kumagai and Oba's correction, with r²SCAN's static permittivity and its slope in the strain. Their dipoles take the band edge's own slope, in place of the program's estimated offset. A barrier is a plain difference of energies.", "known_error": "This kind missed its check against measurements. The main methods missed five measured migration volumes, all small, by 93% of their mean size on average. Only one was in a host with a gap, germanium, where r²SCAN has the right sign but over twice the size. No saddle's anisotropy was checked. A migration volume can depend on the supercell's size, mostly in oxides and Ge. In r²SCAN a larger supercell changed 13 of 77 migration volumes by over 10% and 0.5 Å³, with a median of 19% among those. Ten of them were among the 32 in oxides, and two among the five in Ge.", "definitions": "Strain and stress are positive in tension. The conventional cell's a lies along x and its b in the plane of x and y, and tensors are listed as xx, yy, zz, yz, xz and xy. The elastic dipole is minus the formation energy's slope in the strain, with the atoms' chemical potentials fixed. The relaxation volume is that energy's slope in the pressure, where 1 Å³ is 6.24 meV/GPa. It's the crystal's change of volume at a fixed number of sites. An atom's listed neighbours are only its nearest, and may leave out bonds that are over about a tenth longer. A charged defect's values depend on where its electrons go, and have the Fermi level tied to the valence band's top unless they name the conduction band. Where a strain splits either edge, dipoles and slopes take its mean. The barrier is the saddle's energy over the lowest form's, which needn't lie beside it, and leaves out the defect's formation. The migration dipole is the saddle's less the mean over the lowest form's orientations, and a positive migration volume means that pressure raises the barrier. Under biaxial strain the crystal is a film on the named plane with a free face, and under uniaxial stress a bar along the named direction with free sides, both by linear elasticity. Slopes are for the printed orientation under each equivalent plane or direction. The series takes at each sign the one that lowers the energy most, as if the defect could turn, and does so for the form and the saddle separately, so it gives the easiest copy of this hop, which needn't be enough for long-range travel. The barrier's slopes hold only while a strain splits the lowest form's orientations by less than kT.", "notes": ["By the search, a change of spin on the way could lower the barrier.", "Another form lay within 0.15 eV of the lowest, and could fall below it under strain.", "This charge needn't be the stable one at a given Fermi level."], "host_crystal": {"space_group": "F-43m", "a_b_c_Å": {"r²SCAN": [5.907, 5.907, 5.907], "HSE06": [5.902, 5.902, 5.902], "PBEsol": [5.878, 5.878, 5.878]}, "volume_per_atom_Å3": {"r²SCAN": 25.76, "HSE06": 25.7, "PBEsol": 25.39}, "bulk_modulus_GPa": {"r²SCAN": 68, "HSE06": 69, "PBEsol": 67}, "elastic_constants_in_r²SCAN_GPa": {"C11": 98, "C12": 53, "C44": 46}, "band_gap_eV": {"r²SCAN": 1.03, "HSE06": 1.36, "PBEsol": 0.57}, "gap_under_pressure_meV_per_GPa": {"r²SCAN": 85.4, "HSE06": 88.6, "PBEsol": 80.3}}, "lowest_form": {"charge": 1, "net_spin_μB": 2, "structure_in_r²SCAN": {"point_group_within_0.04_Å": "m", "in_words": "One N has 1 P at 1.61 Å and 2 In at 2.21 to 2.24 Å, and lies 0.96 Å from a site of P, which in the perfect crystal has 4 neighbours at a mean 2.56 Å. One P has 1 N at 1.61 Å and 2 In at 2.62 Å, and lies 0.67 Å from a site of P, which in the perfect crystal has 4 neighbours at a mean 2.56 Å. The host's other largest moves are In by 0.39 Å and In by 0.39 Å. The largest moments, in μB, are 0.74 on P, 0.52 on N, 0.10 on In and 0.10 on In.", "nearest_atoms_Å": ["P 0.07 0.07 -0.80", "N -0.07 -0.07 0.80", "In -1.54 -1.54 1.56", "In 1.41 1.41 1.60", "In 1.60 -1.76 -1.90", "In -1.76 1.60 -1.90"]}, "Bader_charges_and_volumes_in_r²SCAN": "N -1.66 e and 18.3 Å³; P +0.55 e and 23.9 Å³; the perfect host's In +0.97 e and 21.6 Å³; the perfect host's P -0.97 e and 30.0 Å³", "elastic_dipole_eV": {"r²SCAN": [5.0, 5.0, 9.9, 0.2, 0.2, -3.0], "HSE06": [5.1, 5.1, 10.1, 0.2, 0.2, -3.2], "PBEsol": [4.6, 4.6, 9.4, 0.3, 0.3, -2.5]}, "relaxation_volume_Å3": {"r²SCAN": 15.5, "HSE06": 15.6, "PBEsol": 14.9}, "relaxation_volume_with_the_Fermi_level_at_the_conduction_band_Å3": {"r²SCAN": 29.2, "HSE06": 29.8, "PBEsol": 27.8}}, "saddle": {"charge": 1, "net_spin_μB": 2, "structure_in_r²SCAN": {"point_group_within_0.04_Å": "mm2", "in_words": "One N lies between the sites, with 2 P at 1.75 Å and 1 In at 2.11 Å. One In has 1 N at 2.11 Å and 2 P at 2.44 Å, and lies 0.93 Å from a site of In, which in the perfect crystal has 4 neighbours at a mean 2.56 Å. The host's other largest moves are P by 0.43 Å, P by 0.43 Å, P by 0.33 Å and P by 0.33 Å. The largest moments, in μB, are 0.32 on N, 0.26 on P and 0.26 on P.", "nearest_atoms_Å": ["In 0.00 0.00 1.06", "N 0.00 0.00 -1.06", "P 1.19 1.19 -1.51", "P -1.19 -1.19 -1.51", "P 1.62 -1.62 1.87", "P -1.62 1.62 1.87"]}, "Bader_charges_and_volumes_in_r²SCAN": "N -1.73 e and 16.1 Å³; In +1.07 e and 21.5 Å³", "elastic_dipole_eV": {"r²SCAN": [2.9, 2.9, 10.9, 0.0, 0.0, -1.3], "HSE06": [3.1, 3.1, 11.3, 0.0, 0.0, -1.7], "PBEsol": [2.7, 2.7, 10.7, 0.0, 0.0, -0.9]}, "relaxation_volume_Å3": {"r²SCAN": 13.1, "HSE06": 13.5, "PBEsol": 12.9}, "relaxation_volume_with_the_Fermi_level_at_the_conduction_band_Å3": {"r²SCAN": 26.8, "HSE06": 27.7, "PBEsol": 25.8}}, "hop": {"largest_moves_between_its_ends": "N by (-2.4, -1.4, 0.6) Å", "barrier_eV": {"r²SCAN": 1.55, "HSE06": 1.64, "PBEsol": 1.02}, "migration_dipole_eV": {"r²SCAN": [-3.7, -3.7, 4.3, 0.0, 0.0, -1.3], "HSE06": [-3.7, -3.7, 4.6, 0.0, 0.0, -1.7], "PBEsol": [-3.5, -3.5, 4.5, 0.0, 0.0, -0.9]}, "migration_volume_Å3": {"r²SCAN": -2.4, "HSE06": -2.1, "PBEsol": -2.0}, "slopes_of_the_barrier": {"meV_per_%_of_biaxial_strain": {"(0 0 1)": {"r²SCAN": 121, "HSE06": 122, "PBEsol": 119}, "(0 1 0), (1 0 0)": {"r²SCAN": -46, "HSE06": -48, "PBEsol": -49}}, "meV_per_%_of_strain_under_uniaxial_stress": {"[1 1 0]": {"r²SCAN": 73, "HSE06": 78, "PBEsol": 68}, "[1 -1 0]": {"r²SCAN": 47, "HSE06": 43, "PBEsol": 50}, "[1 0 -1], [0 1 1], [0 1 -1], [1 0 1]": {"r²SCAN": -23, "HSE06": -24, "PBEsol": -24}}}, "classical_rates_with_an_assumed_prefactor_of_1e13_per_s": {"at_400_°C": {"log10_of_hops_per_s": {"r²SCAN": 1.4, "HSE06": 0.7, "PBEsol": 5.3}, "factor_at_1_GPa_of_pressure": {"r²SCAN": 1.3, "HSE06": 1.3, "PBEsol": 1.2}, "range_of_the_methods_in_decades": 4.6}}}, "agreement_of_the_methods": "Each of the defect's volumes and slopes has 3 methods. Of the 10 that aren't close to zero, they agree on every sign, and their range is a median 6% of the largest size.", "series_in_r²SCAN": {"hydrostatic_pressure": {"volume_change_%": [-1.5, 0.0, 1.5], "pressure_GPa": [1.06, 0.0, -0.99], "lowest_form": {"mean_distance_from_N_to_its_1_nearest_P_Å": [1.61, 1.611, 1.612]}, "saddle": {"mean_distance_from_N_to_its_2_nearest_P_Å": [1.748, 1.749, 1.75]}, "barrier_eV": [1.529, 1.547, 1.559]}, "biaxial_strain_on_(0 0 1)_unless_another_is_named": {"strain_%": [-2.0, -1.0, 0.0, 1.0, 2.0], "stress_GPa": [-1.98, -0.96, 0.0, 0.9, 1.75], "volume_change_per_unit_strain": 0.91, "lowest_form": {"plane": ["(0 0 1)", "(0 0 1)", null, "(0 1 0)", "(0 1 0)"], "mean_distance_from_N_to_its_1_nearest_P_Å": [1.607, 1.609, 1.611, 1.611, 1.611]}, "saddle": {"plane": ["(0 0 1)", "(0 0 1)", null, "(0 1 0)", "(0 1 0)"], "mean_distance_from_N_to_its_2_nearest_P_Å": [1.742, 1.746, 1.749, 1.748, 1.747]}, "barrier_eV": [1.439, 1.495, 1.547, 1.531, 1.508]}, "uniaxial_stress_along_[1 1 0]_unless_another_is_named": {"strain_%": [-1.0, 0.0, 1.0], "stress_GPa": [-0.94, 0.0, 0.91], "volume_change_per_unit_strain": 0.45, "lowest_form": {"direction": ["[1 1 0]", null, "[0 1 1]"], "mean_distance_from_N_to_its_1_nearest_P_Å": [1.61, 1.611, 1.611]}, "saddle": {"direction": ["[1 1 0]", null, "[1 0 -1]"], "mean_distance_from_N_to_its_2_nearest_P_Å": [1.748, 1.749, 1.749]}, "barrier_eV": [1.539, 1.547, 1.54]}}, "run_times": ["r²SCAN relaxation and search for lower states of the perfect supercell, in the DFT code (256 atoms): 238 s on 32 vCPUs (AMD EPYC).", "r²SCAN relaxation and search for lower states, in the DFT code (257 atoms): 650 s on 32 vCPUs (Intel Xeon 6975P-C).", "r²SCAN relaxations and searches for lower states under strain of the perfect supercell, in the DFT code, 6 runs (256 atoms): 348 to 792 s each on 32 vCPUs (AMD EPYC).", "r²SCAN relaxations and searches for lower states under strain, in the DFT code (257 atoms): 6,687 s on 32 vCPUs (AMD EPYC 9755).", "r²SCAN saddle search and search for lower states, in the DFT code (257 atoms): 6,805 s on 32 vCPUs (Intel Xeon 6975P-C).", "r²SCAN saddle searches and searches for lower states under strain, in the DFT code (257 atoms): 9,236 s on 32 vCPUs (Intel Xeon Platinum 8488C).", "HSE06 relaxation and search for lower states of the perfect supercell, in the DFT code (256 atoms): 87 s on one H200.", "HSE06 relaxation and search for lower states, in the DFT code (257 atoms): 129 s on one H100.", "HSE06 saddle search and search for lower states, in the DFT code (257 atoms): 168 s on one H100.", "PBEsol relaxation and search for lower states of the perfect supercell, in the DFT code (256 atoms): 143 s on 32 vCPUs (AMD EPYC).", "PBEsol relaxation and search for lower states, in the DFT code (257 atoms): 665 s on 32 vCPUs (AMD EPYC 9755).", "PBEsol saddle search and search for lower states, in the DFT code (257 atoms): 1,283 s on 32 vCPUs (Intel Xeon Platinum 8488C)."]}